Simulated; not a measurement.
{"formula": "TmRh2Ge2", "space_group": "I4/mmm", "property": "Bader charges", "method": {"name": "r²SCAN, with Bader's analysis of the density", "program": "our DFT code", "known_error": "In our tests on ten compounds of lanthanides with 4f in the core, our DFT code's charge on the lanthanide was 0.03 to 0.08 e higher than VASP's, and no other element's differed by more."}, "notes": ["A Bader charge is not an oxidation state: in a salt it's usually smaller, and in an alloy it also counts how the atoms share the space.", "Our own script averages the atoms' charges, and gives any maximum of the density on a bond between two like atoms of a non-metal or metalloid to those atoms.", "Electrons between the atoms, as in an electride, count as an atom's unless the density has a maximum there.", "The remaining notes are on the crystal's structure and ground state.", "Tm is calculated as trivalent, with its 4f electrons held in the core, so their moment and levels are left out. Its PAW file is pslibrary's, regenerated with an added f projector that was set by agreement with VASP."], "structure": {"cell": {"a": 4.087, "c": 10.222}, "sites": [["Tm", "2a", 0, 0, 0], ["Rh", "4d", 0, 0.5, 0.25], ["Ge", "4e", 0, 0, 0.3792]], "relaxed_in": "r²SCAN", "starting_structure": "a calculated one from the Materials Project"}, "values": {"mean_charges_e": {"Tm": 1.72, "Rh": -0.7, "Ge": -0.16}, "mean_basin_volumes_Å3": {"Tm": 15.6, "Rh": 18.4, "Ge": 16.5}}, "ground_state": {"method": "r²SCAN", "program": "our DFT code", "energy_above_hull_meV_per_atom": 9, "magnetic_order_without_4f_moments": "none"}, "run_times": {"this_property": ["Our DFT code, r²SCAN single point with Bader charges (5 atoms, 1,125 k-points): 18 s on 4 vCPUs (AMD EPYC)."]}}